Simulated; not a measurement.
{"formula": "KMgF3", "space_group": "Pm-3m", "property": "a first look at the phonon spectrum and its stability", "method": {"name": "harmonic phonons in a learned potential, starting from the crystal as relaxed in r²SCAN", "program": "the learned potential PET-MAD", "settings": {"potential": "PET-MAD"}, "run_in": "PET-MAD", "by_quantity": ["standard entropy: PET-MAD, harmonic, on a structure that the potential relaxed and DFT didn't, at 298 K", "heat capacity: PET-MAD, harmonic, at constant volume, on a structure that the potential relaxed and DFT didn't, at 298 K", "highest phonon at Γ without LO–TO splitting: PET-MAD, harmonic, on a structure that the potential relaxed and DFT didn't"], "in_general": "The potential, and not DFT, relaxes the crystal. Force constants come from moving each atom in a supercell. A potential has no electric fields or spins, so the LO–TO splitting is missing. In PET-MAD, 14 of 217 non-magnetic crystals known at room temperature have imaginary modes, and nine in ten of the stable ones' entropies lie within 8% of measured ones (CRC Handbook; Robie and Hemingway, 1995). The potential gives the forces, and no DFT is run. Our own scripts relax the crystal, and find the force constants and frequencies at the calculated wavevectors. phonopy interpolates, and the scripts sum over its modes."}, "notes": ["Harmonic phonons in the learned potential PET-MAD, which learned r²SCAN, from moving each atom in a supercell at least 13 Å across. The potential itself relaxed the crystal, to 12.56 Å³ per atom, and every value here is for that structure, which DFT didn't relax. The potential has no electric fields, so a polar insulator's LO–TO splitting is missing, and the top of its spectrum may be too low.", "Dispersion: every mode's frequency in cm⁻¹ along three lines from Γ, in the reciprocal axes of the conventional cell, up to the wave that doubles the primitive cell. A point with * is interpolated."], "structure": {"cell": {"a": 3.981}, "sites": [["K", "1a", 0, 0, 0], ["Mg", "1b", 0.5, 0.5, 0.5], ["F", "3c", 0, 0.5, 0.5]], "relaxed_in": "r²SCAN", "starting_structure": "a measured one from the Crystallography Open Database"}, "values": {"has_no_imaginary_phonon_by_a_learned_potential": true, "lowest_optical_phonon_at_Γ_(negative_if_imaginary)_by_a_learned_potential_in_cm⁻¹": 164, "highest_phonon_at_Γ_without_the_LO_shift_by_a_learned_potential_in_cm⁻¹": 484, "lowest_phonon_among_the_waves_that_double_the_cell_(negative_if_imaginary)_by_a_learned_potential_in_cm⁻¹": 106, "most_imaginary_phonon_(negative_or_0_if_there_is_none)_by_a_learned_potential_in_cm⁻¹": 0, "top_of_the_phonon_spectrum_by_a_learned_potential_in_cm⁻¹": 560, "mean_phonon_frequency_by_a_learned_potential_in_cm⁻¹": 270, "ratio_of_the_lowest_phonon_gap's_upper_edge_to_its_lower_(1_if_there_is_no_gap)_by_a_learned_potential": 1, "zero-point_energy_by_a_learned_potential_in_meV_per_atom": 50.1, "vibrational_entropy_at_298_K_by_a_learned_potential_in_J/(K·mol_of_atoms)": 23.3, "harmonic_heat_capacity_at_298_K_by_a_learned_potential_in_J/(K·mol_of_atoms)": 21.3}, "notes_on_the_results": {"notes": ["Stability: no mode is imaginary at the wavevectors that were calculated, and the interpolation finds none between them, though it can miss a weak instability to a uniform strain.", "At Γ the optical modes are at 164 (×3), 201 (×3), 297 (×3) and 484 (×3) cm⁻¹. The whole spectrum's top is 560 cm⁻¹.", "On the zone's boundary, where a wave doubles the cell, the lowest mode at each point is 106 cm⁻¹ at R, 108 cm⁻¹ at M and 130 cm⁻¹ at X. The softest has 100% of its kinetic energy on F. F moves furthest.", "The spectrum has no gap wider than 6 cm⁻¹.", "The mean frequency is 270 cm⁻¹. By element it is 150 for K, 361 for Mg and 279 for F. At 298 K the root-mean-square displacement along one axis is 0.101 Å for K, 0.071 Å for Mg and 0.099 Å for F.", "The zero-point energy is 50.1 meV per atom, and the vibrational free energy, with it, is 18 meV per atom at 298 K, −83 at 600 K and −274 at 1000 K. At 298 K the entropy is 23.3 and the heat capacity at constant volume 21.3 J/(K·mol of atoms), which is 85% of 3R. These leave out anharmonicity, thermal expansion and any part of the electrons or spins.", "Along (ζ, 0, 0), ζ = 0: 0 (×3), 164 (×3), 201 (×3), 297 (×3), 484 (×3); ζ = 1/8*: 42 (×2), 73, 165 (×2), 180, 202 (×2), 203, 296 (×2), 321, 484 (×2), 492; ζ = 1/4*: 78 (×2), 132, 165 (×2), 206 (×2), 206, 210, 291 (×2), 362, 483 (×2), 508; ζ = 3/8*: 107 (×2), 154 (×2), 170, 210, 212 (×2), 233, 281 (×2), 405, 482 (×2), 500; ζ = 1/2: 130 (×2), 137 (×2), 185, 211, 215 (×2), 239, 275 (×2), 456, 461, 481 (×2).", "Along (ζ, ζ, 0), ζ = 0: as above; ζ = 1/8*: 59, 62, 97, 166, 170, 184, 196, 203, 212, 294, 307, 331, 473, 484, 511; ζ = 1/4: 107, 108, 154, 163, 168, 194, 201, 209, 248, 277, 334, 372, 445, 481, 548; ζ = 3/8*: 123, 130, 148, 156, 181, 209, 214, 214, 249, 291, 356, 401, 421, 478, 527; ζ = 1/2: 108, 132, 152 (×2), 215 (×2), 218 (×2), 226, 308, 356, 421 (×2), 478, 494.", "Along (ζ, ζ, ζ), ζ = 0: as above; ζ = 1/8*: 73 (×2), 115, 171 (×2), 185, 190, 213 (×2), 305 (×2), 339, 473 (×2), 526; ζ = 1/4*: 121 (×2), 152, 160, 167 (×2), 234, 247 (×2), 320 (×2), 371, 443 (×2), 559; ζ = 3/8*: 124, 127 (×2), 154 (×2), 155, 279 (×2), 284, 341 (×2), 385, 411 (×2), 528; ζ = 1/2: 106 (×3), 159 (×3), 289 (×3), 356 (×2), 399 (×3), 518."]}, "run_times": {"this_calculation": ["The learned potential PET-MAD, relaxation, and finite-displacement phonons in a supercell (160 atoms, 30 displacements): 28 s on 4 vCPUs (Intel Xeon).", "phonopy, phonon spectrum and thermal properties from given force constants (5 atoms): 2 s on 4 vCPUs (AMD EPYC).", "phonopy, phonon dispersion from given force constants (5 atoms): 2 s on 4 vCPUs (AMD EPYC).", "Together these used 2.1 vCPU-minutes."]}}